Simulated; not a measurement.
{"material": "amorphous B₀.₇Al₀.₃O₁.₅ on 4H-SiC", "family": "amorphous insulators on GaN and silicon carbide", "design": {"channel": "4H-SiC", "host": "B", "guest": "Al", "share": 0.3, "nitrogen": 0}, "what": "band alignment of amorphous B₀.₇Al₀.₃O₁.₅ on 4H-SiC(0001)", "method": "The line-up is the mean of 10 stacks in r²SCAN, and the insulator's edges are the median of 6 vibrating cells in dielectric-dependent PBE0. All were quenched with the learned potential PET-MAD. The channel's edges are HSE06's, with spin–orbit coupling. The code is our DFT code, but for the channel's lattice and spin–orbit shift and the permittivity, which are VASP's. The interfaces are abrupt, with no interlayer. A stack has a gap if r²SCAN gives it over 0.3 eV at its one k-point. The others are averaged in, and the barriers are unsound if they are the majority. The optical permittivity is from r²SCAN in VASP.", "check_against_measurements": {"summary": "Barriers for holes were compared with 18 photoemission values from three groups, mostly of simple oxides on GaN. A change of insulator within one group's values was 0.63 eV off, against 1.03 eV for predicting no change, but among the metal oxides alone it was hardly better than predicting no change. Barriers for electrons failed the same check (1.6 eV off, no better than no change), and oxynitrides, the interface's own dipole and the other properties are unchecked.", "properties": {"barrier for holes": {"bar": "missed, with an error in a change of 0.63 eV, where 0.5 was allowed and predicting no change gives 1.03", "least_change_taken_as_resolved": "0.65 eV"}}, "failed": {"barrier for electrons": "an error in a change of 1.63 eV, against a bar of 0.50 and 1.60 for predicting no change"}}, "known_limit": "Against 12 measured cases on GaN and SiC, ten of this method's conduction edges were within about 0.8 eV, as often high as low. MgO's was about 3 eV too low, and that of an oxide of Al and Ti 1.5 eV too high. So a change in the barrier for electrons between insulators was no better than predicting none.", "caveats": ["By our own rule, a cell is partly crystallised if its cations' strongest Bragg peak is over half a perfect crystal's. Glassy ones have 0.15 to 0.4 of it, and some lie between.", "The hybrid's gaps of these glasses can miss those of real films by about 2 eV either way. Silica's is 9.9 eV against a measured 8.9 (Afanas'ev and Stesmans, 2000), and MgO's barriers on GaN are 2.3 eV for holes and 0.1 for electrons, against a measured 1.2 and 2.8 (Supardan and colleagues, 2019)."], "percent_of_stacks_with_a_gap": 100.0, "channel_gap_ev": 3.137, "values": {"electron_barrier_ev": 2.693, "hole_barrier_ev": 3.414, "insulator_gap_ev": 9.243, "density_g_cm3": 1.957, "optical_permittivity": 2.138}, "standard_errors_of_sampling": {"electron_barrier_ev": 0.252, "hole_barrier_ev": 0.244, "insulator_gap_ev": 0.109, "density_g_cm3": 0.044, "optical_permittivity": 0.024}, "partly_crystallised_but_counted_with_the_rest": {"stacks": "0 of 10", "cells_of_the_glass": "0 of 6"}, "definitions": "The barrier for holes is the channel's valence edge less the insulator's, and that for electrons is the insulator's conduction edge less the channel's. By our own rule, the glass's valence edge passes over one filled level for every 20 anions, which in oxides usually puts it 0.2 to 0.7 eV under the highest, and with nitrogen can put it further. Its conduction edge passes over up to as many empty levels that are spread over fewer than ten atoms.", "run_times": ["r²SCAN and HSE06 on the channel's crystal in our DFT code (8 atoms): 8 s on 16 vCPUs (Intel Xeon).", "melt, quench and vibrations of the glass with PET-MAD, 6 runs (125 atoms): 2,327 to 3,425 s each on 4 vCPUs (AMD EPYC).", "r²SCAN relaxation of the glass in our DFT code, 6 runs (125 atoms): 206 to 721 s each on 16 vCPUs (AMD EPYC, Intel Xeon).", "levels of the glass in our DFT code, once with HSE06 and twice with dielectric-dependent PBE0, 6 runs (125 atoms): 221 to 334 s each on 16 vCPUs (AMD EPYC).", "melt and quench of the insulator on the channel with PET-MAD, 10 runs (305 atoms): 788 to 6,338 s each on 16 vCPUs (AMD EPYC, Intel Xeon).", "r²SCAN relaxation of the stack in our DFT code, 10 runs (401 atoms): 216 to 737 s each on 16 vCPUs (AMD EPYC, Intel Xeon)."]}